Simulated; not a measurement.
{"formula": "Ni3Cu3Zn2B", "space_group": "P-62m", "property": "relaxed structure and formation energy", "method": {"name": "r²SCAN", "program": "dft", "known_error": "On alloys and other crystals with few anions or none in our tests, it missed measured formation enthalpies by 0.05 eV per atom and volumes by 1.5% on average. Its competing phases and elements may have used any of our builds. Put on one zero, their energies agreed within 0.13 meV per atom in nine of ten, but about one magnetic run in fifty ended in another state."}, "notes": ["A learned potential took the relaxation's first steps, and DFT finished it. No distortion of lower symmetry was looked for, except any that an order of spins or orbitals brings, so the crystal may be unstable against one.", "The hull is built from a list of measured and predicted phases of these elements, in the same method. Most of those were relaxed by a learned potential and then loosely by DFT, which in a few left the potential's cell as it was.", "In our tests the cohesive energies of 22 transition metals missed by 0.4 eV per atom on average, and a compound carries its elements' errors in proportion.", "The states at the Fermi level are averaged over about 0.1 eV.", "Our list of phases has no other structure of this formula, so none was compared."], "values": {"formation_energy_eV_per_atom": -0.138, "energy_above_hull_meV_per_atom": 50, "cohesive_energy_eV_per_atom": 4.0, "band_gap_eV": 0.0, "states_at_fermi_level_per_eV_per_atom": 0.39, "unenhanced_sommerfeld_coefficient_mJ_per_K2_per_mol_of_atoms": 0.93, "density_g_per_cm3": 8.65, "volume_Å3_per_atom": 10.84, "magnetic_order": "none", "dimensions_of_bonding": 3, "is_polar": false, "nearest_neighbours_Å": {"Ni–B": 2.03, "Cu–Zn": 2.44}, "neighbours": {"Ni": "2 B at 2.03 Å (83° apart), 6 Cu (4 at 2.52 and 2 at 2.84 Å), 2 Zn at 2.53 Å and 4 Ni (2 at 2.64 and 2 at 2.70 Å)", "Cu": "4 Zn at 2.44 Å, 1 B at 2.44 Å, 6 Ni (4 at 2.52 and 2 at 2.84 Å) and 2 Cu at 2.70 Å", "Zn": "6 Cu at 2.44 Å, 3 Ni at 2.53 Å and 2 Zn at 2.70 Å", "B": "6 Ni at 2.03 Å and 3 Cu at 2.44 Å"}, "lowest_mixture_of_other_formulas": [{"formula": "Ni3Zn2B", "space_group": "C2/m", "share_of_atoms": 0.667, "formation_energy_eV_per_atom": -0.283, "structure_is_from": "OQMD"}, {"formula": "Cu", "share_of_atoms": 0.333}], "energy_above_that_mixture_meV_per_atom": 50}, "structure": {"cell": {"a": 6.463, "c": 2.698}, "sites": [["Ni", "3f", 0.2354, 0, 0], ["Cu", "3g", 0.6227, 0, 0.5], ["Zn", "2c", "1/3", "2/3", 0], ["B", "1b", 0, 0, 0.5]], "relaxed_in": "r²SCAN", "before_relaxation": {"source": "a calculated one from the Alexandria database", "space_group": "P-62m", "cell": {"a": 6.541, "c": 2.745}, "sites": [["Ni", "3f", 0.2333, 0, 0], ["Cu", "3g", 0.6236, 0, 0.5], ["Zn", "2c", "1/3", "2/3", 0], ["B", "1b", 0, 0, 0.5]]}}, "notes_on_the_results": {"notes": ["The formation energy is relative to ferromagnetic fcc Ni, fcc Cu, hcp Zn and α-rhombohedral B.", "No lower state came from starting with parallel or opposed spins. The first, coarse run had moments, which died in the relaxation."]}, "run_times": {"relaxation_and_ground_state": ["The learned potential PET-OMat, first guess at the structure, which DFT may not use (9 atoms): 10 s on 4 vCPUs (AMD EPYC).", "r²SCAN single point, 10 runs: from 11 s (9 atoms, 468 k-points, light settings) to 47 s (18 atoms, 252 k-points, spin-polarised, light settings) on 4 vCPUs (AMD EPYC), summing to 3.5 min.", "r²SCAN single point, 3 runs (18 atoms, spin-polarised, light settings): from 23 s to 35 s (both of those: 234 k-points) on 16 vCPUs (AMD EPYC), summing to 93 s.", "r²SCAN relaxation, 2 runs (9 atoms, 504 k-points, spin-polarised, 6 steps): 16 to 20 s each on 16 vCPUs (AMD EPYC).", "r²SCAN single point with band energies (9 atoms, 540 k-points, bands at 190 k-points): 32 s on 4 vCPUs (AMD EPYC).", "Together these used 51 vCPU-minutes."]}}